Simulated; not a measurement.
{"formula": "Cs3Ba2NpS6", "space_group": "C2/m", "property": "magnetic ground state among collinear orders", "method": {"name": "r²SCAN+rVV10", "program": "dft", "known_error": "On compounds of Ce, Yb and the actinides in our tests, it told rightly whether a magnet has a net moment or is an antiferromagnet in 29 of 41, and gave moments to 30 of 43 that have no magnetic order."}, "notes": ["The moments are spins alone, and a site's is that within a sphere whose radius is about 0.4 of its atom's shortest bond.", "A label such as S1 counts that element's sites, in the structure's order.", "The values with spin–orbit coupling rest on a further run, with no atom moved and the spins started along c. All the others leave it out. A small change in an actinide's spin doesn't show that the coupling matters little.", "A partly filled 5f shell has several states in r²SCAN, and a calculation can end in one that is up to 0.1 eV per atom above the lowest, with another gap and another ranking of the magnetic orders.", "The moments on neptunium are the spins alone, without the orbital moment, which opposes the spin and is usually as large or larger. The real moments on neptunium, and their order, may be quite different, or they may vanish.", "r²SCAN puts the filled 5f levels of neptunium too high and the empty ones too low, so the real gap may be much wider than r²SCAN's."], "caution": "Some of these results are doubtful; see the notes after them.", "structure": {"cell": {"a": 7.662, "b": 13.204, "c": 8.337, "beta": 107.69}, "sites": [["Cs", "2a", 0, 0, 0], ["Cs", "4g", 0, 0.3243, 0], ["Ba", "4h", 0, 0.1656, 0.5], ["Np", "2d", 0, 0.5, 0.5], ["S", "4i", 0.2821, 0, 0.6955], ["S", "8j", 0.206, 0.3574, 0.6904]], "relaxed_in": "r²SCAN+rVV10", "starting_structure": "a calculated one from the Alexandria database"}, "values": {"magnetic_order": "antiferromagnetic", "kind_of_order_is_decided_in_this_method": false, "net_moment_μB_per_formula_unit": 0.0, "site_moments_μB": {"Np": [2.4, -2.4], "S1": [0.07, -0.07], "S2": [0.08, -0.08]}, "with_spin_orbit": {"sizes_of_spin_moments_μB": {"Np": 2.2}}, "without_it_on_the_same_k_points": {"sizes_of_spin_moments_μB": {"Np": 2.4}}, "list_of_orders": [{"order": "the ground state's order (spins opposed in all of the Np–Np pairs at 7.63 Å and all at 8.34 Å)", "energy_meV_per_magnetic_atom": -0.5}, {"order": "spins opposed in half of the Np–Np pairs at 7.63 Å and none at 8.34 Å", "energy_meV_per_magnetic_atom": -0.5}, {"order": "spins opposed in half of the Np–Np pairs at 7.63 Å and all at 8.34 Å", "energy_meV_per_magnetic_atom": -0.4}, {"order": "spins opposed in all of the Np–Np pairs at 7.63 Å and none at 8.34 Å", "energy_meV_per_magnetic_atom": -0.3}, {"order": "parallel spins", "energy_meV_per_magnetic_atom": 0}]}, "ground_state": {"method": "r²SCAN+rVV10", "program": "dft", "energy_above_hull_meV_per_atom": 4}, "notes_on_the_results": {"notes": ["By their coarse meshes of k-points, the list's energies can be several meV off.", "The magnetic order is undecided, since the lowest states are too close to rank with confidence. One of them has a net moment of 2.0 μB per formula unit, and the values are for another. Spins are opposed in all of the Np–Np pairs at 7.63 Å and in none at 7.66 Å. With its spins parallel, the net moment is 2.00 μB per formula unit, which counts the spin outside the spheres too. The spins lie 7.6 Å or more apart and hardly couple, so they would be paramagnetic at all but the lowest temperatures.", "This is the lowest state found from seven collinear starts. The list's distances and energies, per Np, are from rougher runs with fewer k-points, on the structure relaxed from parallel spins. With the full k-points, and relaxed only where that promised a gain, this state lies 0.5 meV per Np below parallel spins. Relaxing this order promised next to no gain, so its structure is the one to which the parallel start relaxed. The gap depends on the order: in r²SCAN+rVV10 and on the same k-points, another state, with a net moment of 2.0 μB per formula unit, has a gap that is 0.13 eV narrower. The list leaves out further states, from 0.0 up."]}}